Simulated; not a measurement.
{"formula": "Sr2ScSbO6", "space_group": "P2_1/c", "property": "point defect", "of": {"defect": "Sc on Sb's site"}, "method": {"name": "DD-RSH-CAM supercell at one k-point, with the atoms held where r²SCAN left them after a search in PBEsol, and corrected for its size", "program": "VASP 6.6.1, with our DFT code for the band gap and the permittivities, and pydefect 0.10.1 for the correction"}, "notes": ["Charges from +4 to −2 were calculated, in a supercell of 80 atoms whose images lie 11.4 Å apart. There, at one mean-value k-point, away from Γ, VASP relaxed 25 defect structures with PBEsol, and then, with r²SCAN, the best at each charge that the defect held. A relaxation stops, often at its first step in the second functional, once it is predicted to gain under 4 meV more in the first or 8 meV in the second, and that gain is counted. One that runs out of steps may have up to 50 meV left. The size correction (after Kumagai and Oba) uses a static permittivity of 18 to 21 by axis.", "The remaining notes are on the crystal's structure and ground state.", "The gap in r²SCAN is typically 20 to 30% too narrow, by our tests."], "caution": "Some of these results are doubtful; see the notes after them.", "structure": {"cell": {"a": 5.7, "b": 5.689, "c": 9.848, "beta": 125.3}, "sites": [["Sr", "4e", 0.254, 0.0167, 0.7503], ["Sc", "2a", 0, 0, 0], ["Sb", "2d", 0.5, 0, 0.5], ["O", "4e", 0.2001, 0.0074, 0.2568], ["O", "4e", 0.2641, 0.7212, 0.0296], ["O", "4e", 0.3098, 0.2333, 0.0297]], "relaxed_in": "r²SCAN", "starting_structure": "a calculated one from the Materials Project"}, "values": {"stable_charges": null, "transition_levels": null}, "ground_state": {"method": "r²SCAN", "program": "our DFT code", "energy_above_hull_meV_per_atom": 0, "magnetic_order": "none"}, "notes_on_the_results": {"notes": ["VASP then ran DD-RSH-CAM on seven of the defect's structures and on the perfect cell, with the atoms held. Those are the states that were stable in r²SCAN or might become so, with any other spin that lay lowest in PBEsol but that neither of the two could hold, and the hybrid hasn't tested any other charge. The valence-band top is the perfect cell's highest level, moved by r²SCAN's step from its k-point to the true top, and the gap of 7.3 eV is DD-RSH-CAM's by our DFT code. These values leave out spin–orbit coupling, which hardly changes the ground state's gap. DD-RSH-CAM's share of exact exchange falls from 100% at short range to 26% at long range, which is the inverse of the crystal's electronic permittivity, and is half way between at 0.3 Å.", "Its levels in DD-RSH-CAM aren't settled, since not every run finished soundly.", "Counting from the valence-band top, the study from r²SCAN's energies, in HSE06's gap of 5.7 eV, has (+1/−1) unsettled at 0.88 eV; (−1/−2) at 1.26 eV. That puts (−1/−2) 4.45 eV below HSE06's conduction-band bottom. That study's energy at a charge of −1 isn't plain r²SCAN's, whose self-interaction tends to spread a carrier. The trapped hole's energy is taken from its orbital, as calculated in the same structure without that carrier. Not all of that study's levels are settled.", "These further numbers aren't settled. By DD-RSH-CAM's own states, at +3, +1, 0, −1 and −2, (+3/+1) lies 0.42 eV above the valence-band top, (+1/0) lies 1.64 eV above the valence-band top, the metastable (−1/−2) lies 2.09 eV above the valence-band top and (0/−2) lies 2.16 eV above the valence-band top."], "on_the_method": {"known_error": "This sort of defect wasn't checked systematically, but donors' levels deeper than 0.1 eV were 0.4 eV from measured ones on average, and anion vacancies' 0.2 eV."}}, "run_times": {"this_property": ["Our DFT code, r²SCAN DFPT permittivity and Born charges with their ground state (20 atoms, 36 k-points, further k-points of its own for the field's response): 17 s on 16 vCPUs (AMD EPYC).", "Our DFT code, RPA@r²SCAN dielectric matrix at one q-point with its ground state (20 atoms, 2 k-points, 1,087 empty bands, 150 eV screening cutoff): 34 s on 16 vCPUs (Intel Xeon).", "Our DFT code, DD-RSH-CAM single point (20 atoms, 24 k-points): 85 s on 16 vCPUs (Intel Xeon).", "Our DFT code, DD-RSH-CAM's screened stand-in single point with band energies (20 atoms, 24 k-points, bands at 3 k-points): 2.2 min on 16 vCPUs (Intel Xeon).", "Our DFT code, r²SCAN single point (20 atoms, 36 k-points): 11 s on 4 vCPUs (Intel Xeon 6975P-C).", "Our DFT code, HSE06 single point with band energies (20 atoms, 24 k-points, bands at 3 k-points): 95 s on 16 vCPUs (Intel Xeon).", "Our DFT code, r²SCAN single point with band energies (20 atoms, 80 k-points, bands at 4 k-points): 30 s on 4 vCPUs (Intel Xeon).", "Our DFT code, r²SCAN DFPT Γ-point phonons, permittivity and Born charges with their ground state (20 atoms, 36 k-points, further k-points of its own for the field's response): 43 s on 16 vCPUs (AMD EPYC).", "pydefect, finite-size charge corrections, 38 runs: 1 to 4 s each on 4 vCPUs, summing to 93 s.", "Its runs, timed or not, include those on the perfect crystal, and the semilocal search for the defect's structures."]}}